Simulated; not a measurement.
{"formula": "K2TlCrBr6", "space_group": "P2_1/c", "property": "magnetic ordering temperature, exchange couplings and magnons", "method": {"name": "r²SCAN+U+rVV10 (U = 1 eV on Cr) fit to collinear orders' energies, with a classical Monte Carlo", "program": "The DFT code and UppASD 6.0.2", "known_error": "On oxides and fluorides with a U it was mostly too low, and came within a quarter of the measured ordering temperature for 7 of 9 in our first test but only 1 of 11 in a second, where it gave 0.1 to 2 times the measured one, and it was far too high for a ferromagnetic iodide."}, "notes": ["The couplings are from the energies of collinear orders, with the relaxed crystal held. 13 runs were made, in cells of up to 40 atoms. The k-meshes have 12 to 24 points.", "The Curie–Weiss temperature is much rougher than an ordering temperature, and can have the wrong sign where couplings compete.", "With the same couplings, quantum spins S would have mean-field and Curie–Weiss temperatures (S + 1)/S times as large as these classical ones.", "With a U the couplings and magnons may still be too strong. Classical spins order too low, which can hide that in the temperature.", "The values leave out spin–orbit coupling.", "The remaining notes are on the crystal's structure and ground state.", "In our tests on five chlorides and bromides, the gap in r²SCAN with a U was up to 1.5 eV too narrow.", "r²SCAN+U+rVV10 can choose the wrong magnetic order, or give one to a crystal that really has none."], "caution": "Some of these results are doubtful; see the notes after them.", "structure": {"cell": {"a": 7.303, "b": 8.064, "c": 13.129, "beta": 124.89}, "sites": [["K", "4e", 0.2939, 0.093, 0.7546], ["Tl", "2a", 0, 0, 0], ["Cr", "2d", 0.5, 0, 0.5], ["Br", "4e", 0.1613, 0.0345, 0.2801], ["Br", "4e", 0.2621, 0.6565, 0.0516], ["Br", "4e", 0.4118, 0.2262, 0.0592]], "relaxed_in": "r²SCAN+U+rVV10 (U = 1 eV on Cr)", "starting_structure": "a calculated one from the Alexandria database"}, "values": {"neel_temperature_K": null}, "ground_state": {"method": "r²SCAN+U+rVV10", "program": "dft", "energy_above_hull_meV_per_atom": 21, "magnetic_order": "antiferromagnetic"}, "notes_on_the_results": {"notes": ["The fit is too poor for any of the figures below to be given as a value. Such a misfit comes from couplings of more than two spins, from orbitals that are filled differently in different orders, or from longer couplings than could be fitted.", "They are fitted to E = −Σ J e·e over pairs of unit vectors, so a positive J favours parallel spins. There are 4 couplings, out to 8.1 Å, which take in those of longer bonds. Of the couplings, 2 are too small to tell from none, and taken as none. The fit misses the energies by 0.36 meV per spin, where those energies span 2.3 meV per spin. The spins are Cr 3.0 μB, by the orders' net moments.", "The chief couplings in meV, each with the first atom's number of such neighbours and how their spins lie: Cr–Cr −0.49 (2 at 7.30 Å, opposed), −0.27 (4 at 7.70 Å, opposed).", "All of one atom's couplings add up to: Cr +2.08 meV. In such a sum each counts as positive where it favours this order. In the model, parallel spins lie 2.1 meV per spin above this order, with the structure held.", "In the model this order is stable against every small turn, so no spiral, canting or other order lies lower.", "In a classical Monte Carlo (UppASD) it orders at 5.6 K, against 8.0 K in mean field. The Curie–Weiss temperature is −8.0 K for these classical spins.", "Magnons, by UppASD's linear spin-wave theory without anisotropy: their band is 1.4 meV wide, and long waves travel at 1.3 km/s in the fastest direction and 0.61 in the slowest."]}, "run_times": {"this_property": ["r²SCAN+U+rVV10 single point, 13 runs (spin-polarised): from 14 s (20 atoms, 24 k-points) to 54 s (40 atoms, 12 k-points) on 16 vCPUs, summing to 7.1 min.", "UppASD, classical Heisenberg Monte Carlo temperature scan with the model's ground state and spin waves (4 spins and 12 couplings per cell, supercells of some thousands of spins): 22 s on 16 vCPUs (AMD EPYC).", "Together these used 2.0 vCPU-hours."]}}